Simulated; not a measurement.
{"series": "Reduction of Mo(V) with 2 × fluoride, at a net charge of q, to Mo(IV), with no proton", "what_changes": "the net charge q, by protons", "about": "These values are gathered from the members' own records, and the series may have further members that aren't given here. A pair of members is compared in the methods that have both. The methods disagree on it if two put it in opposite orders, each by more than any stated margin, and it's otherwise too close to tell if one is within that margin. Signs are counted likewise. A percentage is null where the mean size is within the margin. Agreement between methods doesn't show that they're right.", "quantities": [{"quantity": "standard potential against the hydrogen electrode, in V, with 12 outer waters", "methods_and_checks": ["Single points in def2-TZVPD and SMD water, with any CCSD(T) in a local approximation (DLPNO) and near its basis limit, on B3LYP-D4's structures and vibrations of the lowest forms that a learned potential proposed, at 25 °C. Any CCSD(T) has ωB97M-V's outer waters. All methods share their arrangements, which scatter by about 6 kJ/mol a solute, so small differences between members may be chance. Against 76 potentials that were measured, or follow from measured constants, ωB97M-V's values with 12 outer waters were 0.20 V off on average (34% of their mean size), with a mean error of +0.12. The other methods' average misses were: PBE0-D3(BJ) 0.19, r²SCAN-D4 0.31, CCSD(T) 0.08 (on 12). Between like-charged cases that differ only in the ion or the ligand, the 104 changes were off by 35% of their measured mean size, and 96% of the 83 of 0.2 V or more had the right sign. Within one oxidation state, the 46 changes were off by 14% of their measured mean size, and 100% of the 35 of 0.2 V or more had the right sign. The check of ωB97M-V, whose marks were 0.3 V, 50% and 85%, was passed."], "members": [{"member": "q = 0", "note": "[MoOF₂(OH)(H₂O)₂] + e⁻ ⇌ [MoF₂(OH)₃(H₂O)]⁻. Its record lists a doubt.", "ωB97M-V": -0.45, "PBE0-D3(BJ)": -0.52, "r²SCAN-D4": -0.75}, {"member": "q = −1", "note": "[MoOF₂(OH)₂]⁻ + H₂O + e⁻ ⇌ [MoF₂(OH)₄]²⁻.", "ωB97M-V": -0.65, "PBE0-D3(BJ)": -0.76, "r²SCAN-D4": -0.91}], "agreement": {"margin": 0.05, "all methods": {"on_each_member's_sign": {"agree": 2, "disagree": 0}, "on_each_pair's_order": {"agree": 1, "disagree": 0}}, "PBE0-D3(BJ) against ωB97M-V": {"on_each_member's_sign": {"agree": 2, "disagree": 0}, "on_each_pair's_order": {"agree": 1, "disagree": 0}, "mean_difference": -0.09, "mean_absolute_difference_as_percent_of_the_mean_size": 16.4, "mean_absolute_difference_in_changes_between_members_as_percent_of_their_mean_size": 20.0}, "r²SCAN-D4 against ωB97M-V": {"on_each_member's_sign": {"agree": 2, "disagree": 0}, "on_each_pair's_order": {"agree": 1, "disagree": 0}, "mean_difference": -0.28, "mean_absolute_difference_as_percent_of_the_mean_size": 50.9, "mean_absolute_difference_in_changes_between_members_as_percent_of_their_mean_size": 20.0}}}, {"quantity": "standard potential against the hydrogen electrode, in V, with no outer waters", "methods_and_checks": ["Single points in def2-TZVPD and SMD water, with any CCSD(T) in a local approximation (DLPNO) and near its basis limit, on B3LYP-D4's structures and vibrations of the lowest forms that a learned potential proposed, at 25 °C. Each species' form was chosen by ωB97M-V, allowing for outer waters, and so needn't be its lowest without them, or in another method. Against 76 potentials that were measured, or follow from measured constants, ωB97M-V's values with no outer waters were 0.47 V off on average (83% of their mean size), with a mean error of +0.43. The other methods' average misses were: PBE0-D3(BJ) 0.36, r²SCAN-D4 0.27, LC-ωPBE-D3(BJ) 0.44, CCSD(T) 0.29 (on 12). Between like-charged cases that differ only in the ion or the ligand, the 104 changes were off by 29% of their measured mean size, and 99% of the 83 of 0.2 V or more had the right sign. Within one oxidation state, the 46 changes were off by 18% of their measured mean size, and 100% of the 35 of 0.2 V or more had the right sign. The check of ωB97M-V, whose marks were 0.3 V, 50% and 85%, was missed."], "members": [{"member": "q = 0", "note": "[MoOF₂(OH)(H₂O)₂] + e⁻ ⇌ [MoF₂(OH)₃(H₂O)]⁻. Its record lists a doubt.", "ωB97M-V": -0.35, "PBE0-D3(BJ)": -0.58, "r²SCAN-D4": -0.78, "LC-ωPBE-D3(BJ)": -0.46}, {"member": "q = −1", "note": "[MoOF₂(OH)₂]⁻ + H₂O + e⁻ ⇌ [MoF₂(OH)₄]²⁻.", "ωB97M-V": -1.09, "PBE0-D3(BJ)": -1.43, "r²SCAN-D4": -1.57, "LC-ωPBE-D3(BJ)": -1.23}], "agreement": {"margin": 0.05, "all methods": {"on_each_member's_sign": {"agree": 2, "disagree": 0}, "on_each_pair's_order": {"agree": 1, "disagree": 0}}, "PBE0-D3(BJ) against ωB97M-V": {"on_each_member's_sign": {"agree": 2, "disagree": 0}, "on_each_pair's_order": {"agree": 1, "disagree": 0}, "mean_difference": -0.285, "mean_absolute_difference_as_percent_of_the_mean_size": 39.6, "mean_absolute_difference_in_changes_between_members_as_percent_of_their_mean_size": 14.9}, "r²SCAN-D4 against ωB97M-V": {"on_each_member's_sign": {"agree": 2, "disagree": 0}, "on_each_pair's_order": {"agree": 1, "disagree": 0}, "mean_difference": -0.455, "mean_absolute_difference_as_percent_of_the_mean_size": 63.2, "mean_absolute_difference_in_changes_between_members_as_percent_of_their_mean_size": 6.8}, "LC-ωPBE-D3(BJ) against ωB97M-V": {"on_each_member's_sign": {"agree": 2, "disagree": 0}, "on_each_pair's_order": {"agree": 1, "disagree": 0}, "mean_difference": -0.125, "mean_absolute_difference_as_percent_of_the_mean_size": 17.4, "mean_absolute_difference_in_changes_between_members_as_percent_of_their_mean_size": 4.1}}}]}